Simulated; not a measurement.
{"formula": "Zn9In3Ga2", "space_group": "Immm", "property": "plasma frequency and Fermi velocity", "method": {"name": "r²SCAN", "program": "The DFT code and BoltzTraP2 26.3.1", "known_error": "In our tests on 28 metals, its plasma frequencies missed the measured ones by 13% in the median and were mostly too high, most of all in the magnets Fe and FeSn, at 1.7 and 2.6 times the measured."}, "notes": ["BoltzTraP2 interpolated the bands from 6538 irreducible k-points. The sums over the Fermi surface are at 300 K, without spin–orbit coupling. The plasma frequency is Drude's, unscreened. All electrons are taken to have one mean free path λ, which isn't calculated. Correlations that make electrons heavier are left out."], "values": {"plasma_frequency_eV": 8.48, "rms_fermi_velocity_1e5_m_per_s": 11.9, "resistivity_times_mean_free_path_1e-16_ohm_m2": 8.54, "lowest_plasma_frequency_eV": 7.67, "highest_plasma_frequency_eV": 9.03, "resistivity_times_mean_free_path_along_best_axis_1e-16_ohm_m2": 7.8, "resistivity_times_mean_free_path_along_worst_axis_1e-16_ohm_m2": 9.71}, "structure": {"cell": {"a": 4.038, "b": 10.117, "c": 12.158}, "sites": [["Zn", "2a", 0, 0, 0], ["Zn", "8l", 0, 0.1262, 0.3554], ["Zn", "8l", 0, 0.2115, 0.1517], ["In", "2d", 0.5, 0, 0.5], ["In", "4j", 0.5, 0, 0.2089], ["Ga", "4h", 0, 0.3194, 0.5]], "relaxed_in": "r²SCAN", "starting_structure": "a calculated one from the Alexandria database"}, "ground_state": {"method": "r²SCAN", "program": "dft", "energy_above_hull_meV_per_atom": 98, "magnetic_order": "none"}, "notes_on_the_results": {"notes": ["The plasma frequency is 9.03 eV along a, 8.69 along c and 7.67 along b, with a root mean square of 8.48. On their own k-mesh, these sums have 0.35 states per eV and atom at the Fermi level.", "The resistivity times λ is 7.80 × 10⁻¹⁶ Ω m² along a, 8.32 along c and 9.71 along b, with a harmonic mean of 8.54."]}, "run_times": {"this_property": ["r²SCAN single point with band energies, 24 runs (14 atoms, 192 k-points): from 19 s (bands at 154 k-points) to 65 s (bands at 653 k-points) on 16 vCPUs (Intel Xeon), summing to 15 min.", "BoltzTraP2, band interpolation and Boltzmann transport, 5 runs (14 atoms, 12 bands): from 18 s (372 irreducible k-points) to 74 s (2,392 irreducible k-points) on 4 vCPUs (AMD EPYC), summing to 2.8 min.", "BoltzTraP2, band interpolation and Boltzmann transport (14 atoms, 12 bands, 6,538 irreducible k-points): 2.8 min on 32 vCPUs (AMD EPYC).", "Together these used 5.6 vCPU-hours."]}}